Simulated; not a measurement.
{"formula": "Mg3P2", "space_group": "Ia-3", "property": "point defect", "of": {"defect": "P vacancy", "site": ["P", "8a", 0, 0, 0]}, "method": {"name": "HSE06 supercell at one k-point, with the atoms held where r²SCAN left them after a search in PBEsol, and corrected for its size", "program": "VASP 6.6.1, with our DFT code for the band gap and the permittivities, and pydefect 0.10.1 for the correction", "known_error": "Seven anion vacancies' levels were 0.5 eV from measured ones on average."}, "notes": ["Charges from +3 to −1 were calculated, in a supercell of 80 atoms whose images lie 12.0 Å apart. There, at one mean-value k-point, away from Γ, VASP relaxed twelve defect structures with PBEsol, and then, with r²SCAN, the best at each charge that the defect held. A relaxation stops, often at its first step in the second functional, once it is predicted to gain under 4 meV more in the first or 8 meV in the second, and that gain is counted. One that runs out of steps may have up to 50 meV left. The size correction (after Kumagai and Oba) uses a static permittivity of 11.0. Of two sites it is on the one that is lowest at a charge of +3, by 0.15 eV in PBEsol. Its other charges were started only there, and on another site its levels may differ.", "The remaining notes are on the crystal's structure and ground state.", "The gap in r²SCAN is typically 20 to 30% too narrow, by our tests."], "caution": "Some of these results are doubtful; see the notes after them.", "structure": {"cell": {"a": 12.011}, "sites": [["Mg", "48e", 0.1038, 0.1362, 0.6299], ["P", "8a", 0, 0, 0], ["P", "24d", 0.2737, 0, 0.25]], "relaxed_in": "r²SCAN", "starting_structure": "a measured one from the Crystallography Open Database"}, "values": {"host_band_gap_eV": 2.24, "stable_charges": [3, 2, 1, 0], "transition_levels": [{"charges": "+3/+2", "above_valence_band_eV": 0.51, "below_conduction_band_eV": 1.74}, {"charges": "+2/+1", "above_valence_band_eV": 0.65, "below_conduction_band_eV": 1.59}, {"charges": "+1/0", "above_valence_band_eV": 2.12, "below_conduction_band_eV": 0.13}]}, "ground_state": {"method": "r²SCAN", "program": "our DFT code", "energy_above_hull_meV_per_atom": 0, "magnetic_order": "none"}, "notes_on_the_results": {"notes": ["VASP then ran HSE06 on five of the defect's structures and on the perfect cell, with the atoms held. Those are the states that were stable in r²SCAN or might become so, and the hybrid hasn't tested any other charge. The valence-band top is the perfect cell's highest level, moved by r²SCAN's step from its k-point to the true top, and the gap of 2.2 eV is HSE06's by our DFT code.", "As the Fermi level rises through the gap, the defect's charge goes from +3 to +2, then +1, then 0. (+3/+2) lies 0.51 eV above the valence-band top and 1.74 eV below the conduction-band bottom. (+2/+1) lies 0.65 eV above the valence-band top and 1.59 eV below the conduction-band bottom. (+1/0) lies 2.12 eV above the valence-band top and 0.13 eV below the conduction-band bottom. No negative state was found to be stable in the gap (though the crossing (0/−1) lies only 0.11 eV inside the conduction band).", "Counting from the valence-band top, the study from r²SCAN's energies, in the same gap, has (+3/+2) at 0.46 eV; (+2/+1) at 0.72 eV; (+1/0) at 2.17 eV.", "At a charge of +3, its 6 nearest Mg (at first 2.58 Å away) move about 0.5 Å outwards. At a charge of +2, with one unpaired electron, its 6 nearest Mg (at first 2.58 Å away) move about 0.25 Å outwards. At a charge of +1, its 6 nearest Mg (at first 2.58 Å away) move about 0.05 Å outwards. At a charge of 0, with one unpaired electron, its 6 nearest Mg (at first 2.58 Å away) move about 0.1 Å inwards.", "The charge +2 is stable by only 0.07 eV, which is within this method's error, so it may not be stable at all."]}, "run_times": {"this_property": ["Our DFT code, r²SCAN single point (40 atoms, 3×3×3 k-mesh): 14 s on 4 vCPUs (AMD EPYC).", "Our DFT code, HSE06 single point (40 atoms, 3×3×3 k-mesh): 93 s on 32 vCPUs (AMD EPYC).", "Our DFT code, r²SCAN single point with band energies (40 atoms, 3×3×3 k-mesh, bands at 4 k-points): 8 s on 16 vCPUs (AMD EPYC).", "Our DFT code, r²SCAN DFPT Γ-point phonons, permittivity and Born charges with their ground state (40 atoms, 3×3×3 k-mesh, further k-points of its own for the field's response): 2.4 min on 16 vCPUs (AMD EPYC).", "pydefect, finite-size charge corrections, 17 runs: 2 to 4 s each on 4 vCPUs (AMD EPYC), summing to 40 s.", "Its runs, timed or not, include those on the perfect crystal, and the semilocal search for the defect's structures."]}}